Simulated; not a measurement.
{"series": "the passivants of one N vacancy (at N11, a vacancy of N) in a stack of SiO₂ on the polar faces of GaN, by the passivant", "what_changes": "the passivant", "about": "These values are gathered from the members' own records, and the series may have further members that aren't given here. A pair of members is compared in the methods that have both. The methods disagree on it if two put it in opposite orders, each by more than any stated margin, and it's otherwise too close to tell if one is within that margin. Signs are counted likewise. A percentage is null where the mean size is within the margin. Agreement between methods doesn't show that they're right.", "quantities": [{"quantity": "the binding energy against the free atoms or radicals, in eV, with the Fermi level at mid-gap in GaN", "methods_and_checks": ["Plane-wave PAW DFT, with waves that fade out about a cutoff of 510 eV and end at 561, the one k-point (¼, ¼, ¼) and 0.01 eV of Gaussian smearing. The meta-GGA r²SCAN and the screened hybrid HSE06 each relaxed all the atoms, at a fixed lattice. The learned potential PET-MAD proposed the forms. Each defect is in its lowest held charge, and a group such as OH is whole unless a note says otherwise. A layer's band edges are calculated apart, in the same functional on a k-mesh, and lined up by the potential at its inner atoms. They are the bulk material's, and lack a thin layer's confinement, though a monolayer's are those of the lone sheet. A crystal's have r²SCAN's shift from spin–orbit coupling, which nothing else has, and a glass's lie in the tails of its bands. Against 10 measured activation energies of H₂'s reaction with dangling bonds and of the H's loss, with zero-point terms, HSE06 was 0.35 eV off on average (16% of their size). That missed our marks, but beat predicting no change between like cases. The others' mean misses were: HISS 0.36 eV (17%), r²SCAN 0.39 eV (18%). At the Si and Ge of a channel, its barriers counted from H₂ in the gas were on average 0.33 eV too low (21%), and its energies to free an H atom 0.48 eV too high (18%). Some of the measured barriers count from H₂ dissolved in the oxide, which could move that first error by 0.1 eV (6%) either way. Those are all in Si, SiGe, SiC or SiO₂, and no other material's, passivant's or step's energy was checked. r²SCAN's anharmonic X–H stretches were on average 2.6% from 12 measured ones, some of them on free surfaces. That failed our check, as it did no better between like cases than predicting no change. Against 10 measured levels of dangling bonds at Si and SiC under SiO₂, HSE06 was 0.58 eV off on average (28% of the gap). That failed our check, as it did no better between like cases than predicting no change. On Si its +1/0 levels were on average 0.31 eV too low (28%), and its 0/−1 levels 0.13 eV too high (12%). On SiC those of a C adatom over a second-layer C, which may not be the measured centre, were 2.01 eV too high (62%). On the hollow site, which was tried afterwards, its +1/0 level was 0.43 eV too low (13%), and its 0/−1 level 0.92 eV too high (28%). Against 46 measured levels of main-group defects in bulk crystals, placed in the middle of such stacks' channels, HSE06 gave a value for 43, and was 0.13 eV off on average (7% of the gap). That missed our marks, but beat predicting no change between like cases. Against 24 measured levels of transition metals placed likewise, HSE06 was 0.18 eV off on average (13% of the gap). That passed our check. Against 9 measured levels in insulators, which are less surely assigned, HSE06 gave a value for 7, and was 0.54 eV off on average (8% of the insulator's calculated gap), mostly too low. That missed our marks, but beat predicting no change between like cases. Against 36 measured valence offsets at insulators, HSE06 was 0.73 eV off on average (36% of their size), mostly too low. That missed our marks, but beat predicting no change between like cases. HSE06's isotropic hyperfine couplings were a median of 22% from 9 measured ones. That missed our marks, but beat predicting no change between like cases. For SiO₂ on the polar faces of GaN, the HSE06 barrier for holes from GaN into amorphous SiO₂, at its (0001) face, is 1.16 eV (53%) under the median of 4 laboratories' measurements, which span 1.4 eV. For SiO₂ on the polar faces of GaN, the HSE06 barrier for holes from GaN into amorphous SiO₂, at its (000-1) face, is 1.60 eV (60%) under the median of 2 laboratories' measurements, which span 1.1 eV. For SiO₂ on the polar faces of GaN, the HSE06 barrier for electrons from GaN into amorphous SiO₂, at its (0001) face, is 0.31 eV (11%) over one laboratory's measurement. For SiO₂ on the polar faces of GaN, the HSE06 barrier for electrons from GaN into amorphous SiO₂, at its (000-1) face, is 1.10 eV (52%) over one laboratory's measurement."], "members": [{"member": "F", "note": "At mid-gap HSE06 has the charge +1 when bare, and +2 with the passivant. Bare: In HSE06's charge +3, +2 and +1 a neighbouring O has moved into the vacant site and left its own, which makes another defect. So a level between such a charge and another joins two different defects. Bare: In HSE06 these atoms have left their sites in the clean stack, by up to 1.8 Å: in charge +3, O255. The energies and levels of such a charge include that rearrangement. Bare: In charge 0 the atoms ended in different forms in HSE06 and r²SCAN, so part of their difference is one of structure. With the passivant: In HSE06 these atoms have left their sites in the clean stack, by up to 2.0 Å: in charge +3 and +2, Ga157 and O160; in charge +1 and 0, F267, Ga157 and O160. The energies and levels of such a charge include that rearrangement.", "HSE06": 4.12, "HISS": 4.1, "r²SCAN": 4.26}, {"member": "H", "note": "At mid-gap HSE06 has the charge +1 when bare, and +2 with the passivant. In HSE06's charge +4 the passivant has left the vacancy's neighbours, and bonds only to O249. The stack's own O160 lies within 1.2 Å of the vacant site, so that charge's energies and levels aren't those of an open vacancy. In HSE06's charge +3 the passivant has left the vacancy's neighbours, and bonds only to O249. The stack's own O160 lies within 1.2 Å of the vacant site, so that charge's energies and levels aren't those of an open vacancy. In HSE06's charge +2 the passivant has left the vacancy's neighbours, and bonds only to O170. The stack's own O160 lies within 1.2 Å of the vacant site, so that charge's energies and levels aren't those of an open vacancy. In HSE06's charge +1 the passivant has left the vacancy's neighbours, and bonds only to N39. That charge's energies and levels are those of the open vacancy with the passivant beside it. In HSE06's charge 0 the passivant has left the vacancy's neighbours, and bonds only to N39. That charge's energies and levels are those of the open vacancy with the passivant beside it. Bare: In HSE06's charge +3, +2 and +1 a neighbouring O has moved into the vacant site and left its own, which makes another defect. So a level between such a charge and another joins two different defects. Bare: In HSE06 these atoms have left their sites in the clean stack, by up to 1.9 Å: in charge +3, O255; in charge −1, Ga157. The energies and levels of such a charge include that rearrangement. Bare: In charge 0 the atoms ended in different forms in HSE06 and r²SCAN, so part of their difference is one of structure. With the passivant: In HSE06 these atoms have left their sites in the clean stack, by up to 2.8 Å: in charge +4, O160 and O255; in charge +3 and +2, O160; in charge +1 and 0, Ga157 and O160. The energies and levels of such a charge include that rearrangement. "}]}, {"quantity": "the energy that passivation takes up, in eV, with atoms exchanged with their elements and the Fermi level at mid-gap in GaN", "methods_and_checks": ["Plane-wave PAW DFT, with waves that fade out about a cutoff of 510 eV and end at 561, the one k-point (¼, ¼, ¼) and 0.01 eV of Gaussian smearing. The meta-GGA r²SCAN and the screened hybrid HSE06 each relaxed all the atoms, at a fixed lattice. The learned potential PET-MAD proposed the forms. Each defect is in its lowest held charge, and a group such as OH is whole unless a note says otherwise. A layer's band edges are calculated apart, in the same functional on a k-mesh, and lined up by the potential at its inner atoms. They are the bulk material's, and lack a thin layer's confinement, though a monolayer's are those of the lone sheet. A crystal's have r²SCAN's shift from spin–orbit coupling, which nothing else has, and a glass's lie in the tails of its bands. Against 10 measured activation energies of H₂'s reaction with dangling bonds and of the H's loss, with zero-point terms, HSE06 was 0.35 eV off on average (16% of their size). That missed our marks, but beat predicting no change between like cases. The others' mean misses were: HISS 0.36 eV (17%), r²SCAN 0.39 eV (18%). At the Si and Ge of a channel, its barriers counted from H₂ in the gas were on average 0.33 eV too low (21%), and its energies to free an H atom 0.48 eV too high (18%). Some of the measured barriers count from H₂ dissolved in the oxide, which could move that first error by 0.1 eV (6%) either way. Those are all in Si, SiGe, SiC or SiO₂, and no other material's, passivant's or step's energy was checked. r²SCAN's anharmonic X–H stretches were on average 2.6% from 12 measured ones, some of them on free surfaces. That failed our check, as it did no better between like cases than predicting no change. Against 10 measured levels of dangling bonds at Si and SiC under SiO₂, HSE06 was 0.58 eV off on average (28% of the gap). That failed our check, as it did no better between like cases than predicting no change. On Si its +1/0 levels were on average 0.31 eV too low (28%), and its 0/−1 levels 0.13 eV too high (12%). On SiC those of a C adatom over a second-layer C, which may not be the measured centre, were 2.01 eV too high (62%). On the hollow site, which was tried afterwards, its +1/0 level was 0.43 eV too low (13%), and its 0/−1 level 0.92 eV too high (28%). Against 46 measured levels of main-group defects in bulk crystals, placed in the middle of such stacks' channels, HSE06 gave a value for 43, and was 0.13 eV off on average (7% of the gap). That missed our marks, but beat predicting no change between like cases. Against 24 measured levels of transition metals placed likewise, HSE06 was 0.18 eV off on average (13% of the gap). That passed our check. Against 9 measured levels in insulators, which are less surely assigned, HSE06 gave a value for 7, and was 0.54 eV off on average (8% of the insulator's calculated gap), mostly too low. That missed our marks, but beat predicting no change between like cases. Against 36 measured valence offsets at insulators, HSE06 was 0.73 eV off on average (36% of their size), mostly too low. That missed our marks, but beat predicting no change between like cases. HSE06's isotropic hyperfine couplings were a median of 22% from 9 measured ones. That missed our marks, but beat predicting no change between like cases. For SiO₂ on the polar faces of GaN, the HSE06 barrier for holes from GaN into amorphous SiO₂, at its (0001) face, is 1.16 eV (53%) under the median of 4 laboratories' measurements, which span 1.4 eV. For SiO₂ on the polar faces of GaN, the HSE06 barrier for holes from GaN into amorphous SiO₂, at its (000-1) face, is 1.60 eV (60%) under the median of 2 laboratories' measurements, which span 1.1 eV. For SiO₂ on the polar faces of GaN, the HSE06 barrier for electrons from GaN into amorphous SiO₂, at its (0001) face, is 0.31 eV (11%) over one laboratory's measurement. For SiO₂ on the polar faces of GaN, the HSE06 barrier for electrons from GaN into amorphous SiO₂, at its (000-1) face, is 1.10 eV (52%) over one laboratory's measurement."], "members": [{"member": "F", "note": "At mid-gap HSE06 has the charge +1 when bare, and +2 with the passivant. Bare: In HSE06's charge +3, +2 and +1 a neighbouring O has moved into the vacant site and left its own, which makes another defect. So a level between such a charge and another joins two different defects. Bare: In HSE06 these atoms have left their sites in the clean stack, by up to 1.8 Å: in charge +3, O255. The energies and levels of such a charge include that rearrangement. Bare: In charge 0 the atoms ended in different forms in HSE06 and r²SCAN, so part of their difference is one of structure. With the passivant: In HSE06 these atoms have left their sites in the clean stack, by up to 2.0 Å: in charge +3 and +2, Ga157 and O160; in charge +1 and 0, F267, Ga157 and O160. The energies and levels of such a charge include that rearrangement.", "HSE06": -3.34, "HISS": -3.45}, {"member": "H", "note": "At mid-gap HSE06 has the charge +1 when bare, and +2 with the passivant. In HSE06's charge +4 the passivant has left the vacancy's neighbours, and bonds only to O249. The stack's own O160 lies within 1.2 Å of the vacant site, so that charge's energies and levels aren't those of an open vacancy. In HSE06's charge +3 the passivant has left the vacancy's neighbours, and bonds only to O249. The stack's own O160 lies within 1.2 Å of the vacant site, so that charge's energies and levels aren't those of an open vacancy. In HSE06's charge +2 the passivant has left the vacancy's neighbours, and bonds only to O170. The stack's own O160 lies within 1.2 Å of the vacant site, so that charge's energies and levels aren't those of an open vacancy. In HSE06's charge +1 the passivant has left the vacancy's neighbours, and bonds only to N39. That charge's energies and levels are those of the open vacancy with the passivant beside it. In HSE06's charge 0 the passivant has left the vacancy's neighbours, and bonds only to N39. That charge's energies and levels are those of the open vacancy with the passivant beside it. Bare: In HSE06's charge +3, +2 and +1 a neighbouring O has moved into the vacant site and left its own, which makes another defect. So a level between such a charge and another joins two different defects. Bare: In HSE06 these atoms have left their sites in the clean stack, by up to 1.9 Å: in charge +3, O255; in charge −1, Ga157. The energies and levels of such a charge include that rearrangement. Bare: In charge 0 the atoms ended in different forms in HSE06 and r²SCAN, so part of their difference is one of structure. With the passivant: In HSE06 these atoms have left their sites in the clean stack, by up to 2.8 Å: in charge +4, O160 and O255; in charge +3 and +2, O160; in charge +1 and 0, Ga157 and O160. The energies and levels of such a charge include that rearrangement. "}]}, {"quantity": "the level +3/+2 with the passivant, in eV over the valence edge of GaN", "methods_and_checks": ["Plane-wave PAW DFT, with waves that fade out about a cutoff of 510 eV and end at 561, the one k-point (¼, ¼, ¼) and 0.01 eV of Gaussian smearing. The meta-GGA r²SCAN and the screened hybrid HSE06 each relaxed all the atoms, at a fixed lattice. The learned potential PET-MAD proposed the forms. Each defect is in its lowest held charge, and a group such as OH is whole unless a note says otherwise. A layer's band edges are calculated apart, in the same functional on a k-mesh, and lined up by the potential at its inner atoms. They are the bulk material's, and lack a thin layer's confinement, though a monolayer's are those of the lone sheet. A crystal's have r²SCAN's shift from spin–orbit coupling, which nothing else has, and a glass's lie in the tails of its bands. Against 10 measured activation energies of H₂'s reaction with dangling bonds and of the H's loss, with zero-point terms, HSE06 was 0.35 eV off on average (16% of their size). That missed our marks, but beat predicting no change between like cases. The others' mean misses were: HISS 0.36 eV (17%), r²SCAN 0.39 eV (18%). At the Si and Ge of a channel, its barriers counted from H₂ in the gas were on average 0.33 eV too low (21%), and its energies to free an H atom 0.48 eV too high (18%). Some of the measured barriers count from H₂ dissolved in the oxide, which could move that first error by 0.1 eV (6%) either way. Those are all in Si, SiGe, SiC or SiO₂, and no other material's, passivant's or step's energy was checked. r²SCAN's anharmonic X–H stretches were on average 2.6% from 12 measured ones, some of them on free surfaces. That failed our check, as it did no better between like cases than predicting no change. Against 10 measured levels of dangling bonds at Si and SiC under SiO₂, HSE06 was 0.58 eV off on average (28% of the gap). That failed our check, as it did no better between like cases than predicting no change. On Si its +1/0 levels were on average 0.31 eV too low (28%), and its 0/−1 levels 0.13 eV too high (12%). On SiC those of a C adatom over a second-layer C, which may not be the measured centre, were 2.01 eV too high (62%). On the hollow site, which was tried afterwards, its +1/0 level was 0.43 eV too low (13%), and its 0/−1 level 0.92 eV too high (28%). Against 46 measured levels of main-group defects in bulk crystals, placed in the middle of such stacks' channels, HSE06 gave a value for 43, and was 0.13 eV off on average (7% of the gap). That missed our marks, but beat predicting no change between like cases. Against 24 measured levels of transition metals placed likewise, HSE06 was 0.18 eV off on average (13% of the gap). That passed our check. Against 9 measured levels in insulators, which are less surely assigned, HSE06 gave a value for 7, and was 0.54 eV off on average (8% of the insulator's calculated gap), mostly too low. That missed our marks, but beat predicting no change between like cases. Against 36 measured valence offsets at insulators, HSE06 was 0.73 eV off on average (36% of their size), mostly too low. That missed our marks, but beat predicting no change between like cases. HSE06's isotropic hyperfine couplings were a median of 22% from 9 measured ones. That missed our marks, but beat predicting no change between like cases. For SiO₂ on the polar faces of GaN, the HSE06 barrier for holes from GaN into amorphous SiO₂, at its (0001) face, is 1.16 eV (53%) under the median of 4 laboratories' measurements, which span 1.4 eV. For SiO₂ on the polar faces of GaN, the HSE06 barrier for holes from GaN into amorphous SiO₂, at its (000-1) face, is 1.60 eV (60%) under the median of 2 laboratories' measurements, which span 1.1 eV. For SiO₂ on the polar faces of GaN, the HSE06 barrier for electrons from GaN into amorphous SiO₂, at its (0001) face, is 0.31 eV (11%) over one laboratory's measurement. For SiO₂ on the polar faces of GaN, the HSE06 barrier for electrons from GaN into amorphous SiO₂, at its (000-1) face, is 1.10 eV (52%) over one laboratory's measurement."], "members": [{"member": "F", "note": "Bare: In HSE06's charge +3, +2 and +1 a neighbouring O has moved into the vacant site and left its own, which makes another defect. So a level between such a charge and another joins two different defects. Bare: In HSE06 these atoms have left their sites in the clean stack, by up to 1.8 Å: in charge +3, O255. The energies and levels of such a charge include that rearrangement. Bare: In charge 0 the atoms ended in different forms in HSE06 and r²SCAN, so part of their difference is one of structure. With the passivant: In HSE06 these atoms have left their sites in the clean stack, by up to 2.0 Å: in charge +3 and +2, Ga157 and O160; in charge +1 and 0, F267, Ga157 and O160. The energies and levels of such a charge include that rearrangement.", "HSE06": 0.16, "HISS": 0.51, "TASK": -0.4, "r²SCAN": -0.3}, {"member": "H", "note": "In HSE06 these two charges are never the lowest together. In HSE06's charge +4 the passivant has left the vacancy's neighbours, and bonds only to O249. The stack's own O160 lies within 1.2 Å of the vacant site, so that charge's energies and levels aren't those of an open vacancy. In HSE06's charge +3 the passivant has left the vacancy's neighbours, and bonds only to O249. The stack's own O160 lies within 1.2 Å of the vacant site, so that charge's energies and levels aren't those of an open vacancy. In HSE06's charge +2 the passivant has left the vacancy's neighbours, and bonds only to O170. The stack's own O160 lies within 1.2 Å of the vacant site, so that charge's energies and levels aren't those of an open vacancy. In HSE06's charge +1 the passivant has left the vacancy's neighbours, and bonds only to N39. That charge's energies and levels are those of the open vacancy with the passivant beside it. In HSE06's charge 0 the passivant has left the vacancy's neighbours, and bonds only to N39. That charge's energies and levels are those of the open vacancy with the passivant beside it. Bare: In HSE06's charge +3, +2 and +1 a neighbouring O has moved into the vacant site and left its own, which makes another defect. So a level between such a charge and another joins two different defects. Bare: In HSE06 these atoms have left their sites in the clean stack, by up to 1.9 Å: in charge +3, O255; in charge −1, Ga157. The energies and levels of such a charge include that rearrangement. Bare: In charge 0 the atoms ended in different forms in HSE06 and r²SCAN, so part of their difference is one of structure. With the passivant: In HSE06 these atoms have left their sites in the clean stack, by up to 2.8 Å: in charge +4, O160 and O255; in charge +3 and +2, O160; in charge +1 and 0, Ga157 and O160. The energies and levels of such a charge include that rearrangement. "}]}, {"quantity": "the level +2/+1 with the passivant, in eV over the valence edge of GaN", "methods_and_checks": ["Plane-wave PAW DFT, with waves that fade out about a cutoff of 510 eV and end at 561, the one k-point (¼, ¼, ¼) and 0.01 eV of Gaussian smearing. The meta-GGA r²SCAN and the screened hybrid HSE06 each relaxed all the atoms, at a fixed lattice. The learned potential PET-MAD proposed the forms. Each defect is in its lowest held charge, and a group such as OH is whole unless a note says otherwise. A layer's band edges are calculated apart, in the same functional on a k-mesh, and lined up by the potential at its inner atoms. They are the bulk material's, and lack a thin layer's confinement, though a monolayer's are those of the lone sheet. A crystal's have r²SCAN's shift from spin–orbit coupling, which nothing else has, and a glass's lie in the tails of its bands. Against 10 measured activation energies of H₂'s reaction with dangling bonds and of the H's loss, with zero-point terms, HSE06 was 0.35 eV off on average (16% of their size). That missed our marks, but beat predicting no change between like cases. The others' mean misses were: HISS 0.36 eV (17%), r²SCAN 0.39 eV (18%). At the Si and Ge of a channel, its barriers counted from H₂ in the gas were on average 0.33 eV too low (21%), and its energies to free an H atom 0.48 eV too high (18%). Some of the measured barriers count from H₂ dissolved in the oxide, which could move that first error by 0.1 eV (6%) either way. Those are all in Si, SiGe, SiC or SiO₂, and no other material's, passivant's or step's energy was checked. r²SCAN's anharmonic X–H stretches were on average 2.6% from 12 measured ones, some of them on free surfaces. That failed our check, as it did no better between like cases than predicting no change. Against 10 measured levels of dangling bonds at Si and SiC under SiO₂, HSE06 was 0.58 eV off on average (28% of the gap). That failed our check, as it did no better between like cases than predicting no change. On Si its +1/0 levels were on average 0.31 eV too low (28%), and its 0/−1 levels 0.13 eV too high (12%). On SiC those of a C adatom over a second-layer C, which may not be the measured centre, were 2.01 eV too high (62%). On the hollow site, which was tried afterwards, its +1/0 level was 0.43 eV too low (13%), and its 0/−1 level 0.92 eV too high (28%). Against 46 measured levels of main-group defects in bulk crystals, placed in the middle of such stacks' channels, HSE06 gave a value for 43, and was 0.13 eV off on average (7% of the gap). That missed our marks, but beat predicting no change between like cases. Against 24 measured levels of transition metals placed likewise, HSE06 was 0.18 eV off on average (13% of the gap). That passed our check. Against 9 measured levels in insulators, which are less surely assigned, HSE06 gave a value for 7, and was 0.54 eV off on average (8% of the insulator's calculated gap), mostly too low. That missed our marks, but beat predicting no change between like cases. Against 36 measured valence offsets at insulators, HSE06 was 0.73 eV off on average (36% of their size), mostly too low. That missed our marks, but beat predicting no change between like cases. HSE06's isotropic hyperfine couplings were a median of 22% from 9 measured ones. That missed our marks, but beat predicting no change between like cases. For SiO₂ on the polar faces of GaN, the HSE06 barrier for holes from GaN into amorphous SiO₂, at its (0001) face, is 1.16 eV (53%) under the median of 4 laboratories' measurements, which span 1.4 eV. For SiO₂ on the polar faces of GaN, the HSE06 barrier for holes from GaN into amorphous SiO₂, at its (000-1) face, is 1.60 eV (60%) under the median of 2 laboratories' measurements, which span 1.1 eV. For SiO₂ on the polar faces of GaN, the HSE06 barrier for electrons from GaN into amorphous SiO₂, at its (0001) face, is 0.31 eV (11%) over one laboratory's measurement. For SiO₂ on the polar faces of GaN, the HSE06 barrier for electrons from GaN into amorphous SiO₂, at its (000-1) face, is 1.10 eV (52%) over one laboratory's measurement."], "members": [{"member": "F", "note": "In HSE06 these two charges are never the lowest together. Bare: In HSE06's charge +3, +2 and +1 a neighbouring O has moved into the vacant site and left its own, which makes another defect. So a level between such a charge and another joins two different defects. Bare: In HSE06 these atoms have left their sites in the clean stack, by up to 1.8 Å: in charge +3, O255. The energies and levels of such a charge include that rearrangement. Bare: In charge 0 the atoms ended in different forms in HSE06 and r²SCAN, so part of their difference is one of structure. With the passivant: In HSE06 these atoms have left their sites in the clean stack, by up to 2.0 Å: in charge +3 and +2, Ga157 and O160; in charge +1 and 0, F267, Ga157 and O160. The energies and levels of such a charge include that rearrangement.", "HSE06": 2.79, "HISS": 3.12, "r²SCAN": 2.18}, {"member": "H", "note": "In HSE06 these two charges are never the lowest together. In HSE06's charge +4 the passivant has left the vacancy's neighbours, and bonds only to O249. The stack's own O160 lies within 1.2 Å of the vacant site, so that charge's energies and levels aren't those of an open vacancy. In HSE06's charge +3 the passivant has left the vacancy's neighbours, and bonds only to O249. The stack's own O160 lies within 1.2 Å of the vacant site, so that charge's energies and levels aren't those of an open vacancy. In HSE06's charge +2 the passivant has left the vacancy's neighbours, and bonds only to O170. The stack's own O160 lies within 1.2 Å of the vacant site, so that charge's energies and levels aren't those of an open vacancy. In HSE06's charge +1 the passivant has left the vacancy's neighbours, and bonds only to N39. That charge's energies and levels are those of the open vacancy with the passivant beside it. In HSE06's charge 0 the passivant has left the vacancy's neighbours, and bonds only to N39. That charge's energies and levels are those of the open vacancy with the passivant beside it. Bare: In HSE06's charge +3, +2 and +1 a neighbouring O has moved into the vacant site and left its own, which makes another defect. So a level between such a charge and another joins two different defects. Bare: In HSE06 these atoms have left their sites in the clean stack, by up to 1.9 Å: in charge +3, O255; in charge −1, Ga157. The energies and levels of such a charge include that rearrangement. Bare: In charge 0 the atoms ended in different forms in HSE06 and r²SCAN, so part of their difference is one of structure. With the passivant: In HSE06 these atoms have left their sites in the clean stack, by up to 2.8 Å: in charge +4, O160 and O255; in charge +3 and +2, O160; in charge +1 and 0, Ga157 and O160. The energies and levels of such a charge include that rearrangement. "}]}, {"quantity": "the level +2/0 with the passivant, in eV over the valence edge of GaN", "methods_and_checks": ["Plane-wave PAW DFT, with waves that fade out about a cutoff of 510 eV and end at 561, the one k-point (¼, ¼, ¼) and 0.01 eV of Gaussian smearing. The meta-GGA r²SCAN and the screened hybrid HSE06 each relaxed all the atoms, at a fixed lattice. The learned potential PET-MAD proposed the forms. Each defect is in its lowest held charge, and a group such as OH is whole unless a note says otherwise. A layer's band edges are calculated apart, in the same functional on a k-mesh, and lined up by the potential at its inner atoms. They are the bulk material's, and lack a thin layer's confinement, though a monolayer's are those of the lone sheet. A crystal's have r²SCAN's shift from spin–orbit coupling, which nothing else has, and a glass's lie in the tails of its bands. Against 10 measured activation energies of H₂'s reaction with dangling bonds and of the H's loss, with zero-point terms, HSE06 was 0.35 eV off on average (16% of their size). That missed our marks, but beat predicting no change between like cases. The others' mean misses were: HISS 0.36 eV (17%), r²SCAN 0.39 eV (18%). At the Si and Ge of a channel, its barriers counted from H₂ in the gas were on average 0.33 eV too low (21%), and its energies to free an H atom 0.48 eV too high (18%). Some of the measured barriers count from H₂ dissolved in the oxide, which could move that first error by 0.1 eV (6%) either way. Those are all in Si, SiGe, SiC or SiO₂, and no other material's, passivant's or step's energy was checked. r²SCAN's anharmonic X–H stretches were on average 2.6% from 12 measured ones, some of them on free surfaces. That failed our check, as it did no better between like cases than predicting no change. Against 10 measured levels of dangling bonds at Si and SiC under SiO₂, HSE06 was 0.58 eV off on average (28% of the gap). That failed our check, as it did no better between like cases than predicting no change. On Si its +1/0 levels were on average 0.31 eV too low (28%), and its 0/−1 levels 0.13 eV too high (12%). On SiC those of a C adatom over a second-layer C, which may not be the measured centre, were 2.01 eV too high (62%). On the hollow site, which was tried afterwards, its +1/0 level was 0.43 eV too low (13%), and its 0/−1 level 0.92 eV too high (28%). Against 46 measured levels of main-group defects in bulk crystals, placed in the middle of such stacks' channels, HSE06 gave a value for 43, and was 0.13 eV off on average (7% of the gap). That missed our marks, but beat predicting no change between like cases. Against 24 measured levels of transition metals placed likewise, HSE06 was 0.18 eV off on average (13% of the gap). That passed our check. Against 9 measured levels in insulators, which are less surely assigned, HSE06 gave a value for 7, and was 0.54 eV off on average (8% of the insulator's calculated gap), mostly too low. That missed our marks, but beat predicting no change between like cases. Against 36 measured valence offsets at insulators, HSE06 was 0.73 eV off on average (36% of their size), mostly too low. That missed our marks, but beat predicting no change between like cases. HSE06's isotropic hyperfine couplings were a median of 22% from 9 measured ones. That missed our marks, but beat predicting no change between like cases. For SiO₂ on the polar faces of GaN, the HSE06 barrier for holes from GaN into amorphous SiO₂, at its (0001) face, is 1.16 eV (53%) under the median of 4 laboratories' measurements, which span 1.4 eV. For SiO₂ on the polar faces of GaN, the HSE06 barrier for holes from GaN into amorphous SiO₂, at its (000-1) face, is 1.60 eV (60%) under the median of 2 laboratories' measurements, which span 1.1 eV. For SiO₂ on the polar faces of GaN, the HSE06 barrier for electrons from GaN into amorphous SiO₂, at its (0001) face, is 0.31 eV (11%) over one laboratory's measurement. For SiO₂ on the polar faces of GaN, the HSE06 barrier for electrons from GaN into amorphous SiO₂, at its (000-1) face, is 1.10 eV (52%) over one laboratory's measurement."], "members": [{"member": "F", "note": "Bare: In HSE06's charge +3, +2 and +1 a neighbouring O has moved into the vacant site and left its own, which makes another defect. So a level between such a charge and another joins two different defects. Bare: In HSE06 these atoms have left their sites in the clean stack, by up to 1.8 Å: in charge +3, O255. The energies and levels of such a charge include that rearrangement. Bare: In charge 0 the atoms ended in different forms in HSE06 and r²SCAN, so part of their difference is one of structure. With the passivant: In HSE06 these atoms have left their sites in the clean stack, by up to 2.0 Å: in charge +3 and +2, Ga157 and O160; in charge +1 and 0, F267, Ga157 and O160. The energies and levels of such a charge include that rearrangement.", "HISS": 2.44, "TASK": 1.64, "r²SCAN": 1.52}, {"member": "H", "note": "In HSE06's charge +4 the passivant has left the vacancy's neighbours, and bonds only to O249. The stack's own O160 lies within 1.2 Å of the vacant site, so that charge's energies and levels aren't those of an open vacancy. In HSE06's charge +3 the passivant has left the vacancy's neighbours, and bonds only to O249. The stack's own O160 lies within 1.2 Å of the vacant site, so that charge's energies and levels aren't those of an open vacancy. In HSE06's charge +2 the passivant has left the vacancy's neighbours, and bonds only to O170. The stack's own O160 lies within 1.2 Å of the vacant site, so that charge's energies and levels aren't those of an open vacancy. In HSE06's charge +1 the passivant has left the vacancy's neighbours, and bonds only to N39. That charge's energies and levels are those of the open vacancy with the passivant beside it. In HSE06's charge 0 the passivant has left the vacancy's neighbours, and bonds only to N39. That charge's energies and levels are those of the open vacancy with the passivant beside it. Bare: In HSE06's charge +3, +2 and +1 a neighbouring O has moved into the vacant site and left its own, which makes another defect. So a level between such a charge and another joins two different defects. Bare: In HSE06 these atoms have left their sites in the clean stack, by up to 1.9 Å: in charge +3, O255; in charge −1, Ga157. The energies and levels of such a charge include that rearrangement. Bare: In charge 0 the atoms ended in different forms in HSE06 and r²SCAN, so part of their difference is one of structure. With the passivant: In HSE06 these atoms have left their sites in the clean stack, by up to 2.8 Å: in charge +4, O160 and O255; in charge +3 and +2, O160; in charge +1 and 0, Ga157 and O160. The energies and levels of such a charge include that rearrangement. "}]}, {"quantity": "the level +1/0 with the passivant, in eV over the valence edge of GaN", "methods_and_checks": ["Plane-wave PAW DFT, with waves that fade out about a cutoff of 510 eV and end at 561, the one k-point (¼, ¼, ¼) and 0.01 eV of Gaussian smearing. The meta-GGA r²SCAN and the screened hybrid HSE06 each relaxed all the atoms, at a fixed lattice. The learned potential PET-MAD proposed the forms. Each defect is in its lowest held charge, and a group such as OH is whole unless a note says otherwise. A layer's band edges are calculated apart, in the same functional on a k-mesh, and lined up by the potential at its inner atoms. They are the bulk material's, and lack a thin layer's confinement, though a monolayer's are those of the lone sheet. A crystal's have r²SCAN's shift from spin–orbit coupling, which nothing else has, and a glass's lie in the tails of its bands. Against 10 measured activation energies of H₂'s reaction with dangling bonds and of the H's loss, with zero-point terms, HSE06 was 0.35 eV off on average (16% of their size). That missed our marks, but beat predicting no change between like cases. The others' mean misses were: HISS 0.36 eV (17%), r²SCAN 0.39 eV (18%). At the Si and Ge of a channel, its barriers counted from H₂ in the gas were on average 0.33 eV too low (21%), and its energies to free an H atom 0.48 eV too high (18%). Some of the measured barriers count from H₂ dissolved in the oxide, which could move that first error by 0.1 eV (6%) either way. Those are all in Si, SiGe, SiC or SiO₂, and no other material's, passivant's or step's energy was checked. r²SCAN's anharmonic X–H stretches were on average 2.6% from 12 measured ones, some of them on free surfaces. That failed our check, as it did no better between like cases than predicting no change. Against 10 measured levels of dangling bonds at Si and SiC under SiO₂, HSE06 was 0.58 eV off on average (28% of the gap). That failed our check, as it did no better between like cases than predicting no change. On Si its +1/0 levels were on average 0.31 eV too low (28%), and its 0/−1 levels 0.13 eV too high (12%). On SiC those of a C adatom over a second-layer C, which may not be the measured centre, were 2.01 eV too high (62%). On the hollow site, which was tried afterwards, its +1/0 level was 0.43 eV too low (13%), and its 0/−1 level 0.92 eV too high (28%). Against 46 measured levels of main-group defects in bulk crystals, placed in the middle of such stacks' channels, HSE06 gave a value for 43, and was 0.13 eV off on average (7% of the gap). That missed our marks, but beat predicting no change between like cases. Against 24 measured levels of transition metals placed likewise, HSE06 was 0.18 eV off on average (13% of the gap). That passed our check. Against 9 measured levels in insulators, which are less surely assigned, HSE06 gave a value for 7, and was 0.54 eV off on average (8% of the insulator's calculated gap), mostly too low. That missed our marks, but beat predicting no change between like cases. Against 36 measured valence offsets at insulators, HSE06 was 0.73 eV off on average (36% of their size), mostly too low. That missed our marks, but beat predicting no change between like cases. HSE06's isotropic hyperfine couplings were a median of 22% from 9 measured ones. That missed our marks, but beat predicting no change between like cases. For SiO₂ on the polar faces of GaN, the HSE06 barrier for holes from GaN into amorphous SiO₂, at its (0001) face, is 1.16 eV (53%) under the median of 4 laboratories' measurements, which span 1.4 eV. For SiO₂ on the polar faces of GaN, the HSE06 barrier for holes from GaN into amorphous SiO₂, at its (000-1) face, is 1.60 eV (60%) under the median of 2 laboratories' measurements, which span 1.1 eV. For SiO₂ on the polar faces of GaN, the HSE06 barrier for electrons from GaN into amorphous SiO₂, at its (0001) face, is 0.31 eV (11%) over one laboratory's measurement. For SiO₂ on the polar faces of GaN, the HSE06 barrier for electrons from GaN into amorphous SiO₂, at its (000-1) face, is 1.10 eV (52%) over one laboratory's measurement."], "members": [{"member": "F", "note": "In HSE06 these two charges are never the lowest together. Bare: In HSE06's charge +3, +2 and +1 a neighbouring O has moved into the vacant site and left its own, which makes another defect. So a level between such a charge and another joins two different defects. Bare: In HSE06 these atoms have left their sites in the clean stack, by up to 1.8 Å: in charge +3, O255. The energies and levels of such a charge include that rearrangement. Bare: In charge 0 the atoms ended in different forms in HSE06 and r²SCAN, so part of their difference is one of structure. With the passivant: In HSE06 these atoms have left their sites in the clean stack, by up to 2.0 Å: in charge +3 and +2, Ga157 and O160; in charge +1 and 0, F267, Ga157 and O160. The energies and levels of such a charge include that rearrangement.", "HSE06": 1.37, "HISS": 1.76, "TASK": 0.77, "r²SCAN": 0.86}, {"member": "H", "note": "In HSE06 these two charges are never the lowest together. In HSE06's charge +4 the passivant has left the vacancy's neighbours, and bonds only to O249. The stack's own O160 lies within 1.2 Å of the vacant site, so that charge's energies and levels aren't those of an open vacancy. In HSE06's charge +3 the passivant has left the vacancy's neighbours, and bonds only to O249. The stack's own O160 lies within 1.2 Å of the vacant site, so that charge's energies and levels aren't those of an open vacancy. In HSE06's charge +2 the passivant has left the vacancy's neighbours, and bonds only to O170. The stack's own O160 lies within 1.2 Å of the vacant site, so that charge's energies and levels aren't those of an open vacancy. In HSE06's charge +1 the passivant has left the vacancy's neighbours, and bonds only to N39. That charge's energies and levels are those of the open vacancy with the passivant beside it. In HSE06's charge 0 the passivant has left the vacancy's neighbours, and bonds only to N39. That charge's energies and levels are those of the open vacancy with the passivant beside it. Bare: In HSE06's charge +3, +2 and +1 a neighbouring O has moved into the vacant site and left its own, which makes another defect. So a level between such a charge and another joins two different defects. Bare: In HSE06 these atoms have left their sites in the clean stack, by up to 1.9 Å: in charge +3, O255; in charge −1, Ga157. The energies and levels of such a charge include that rearrangement. Bare: In charge 0 the atoms ended in different forms in HSE06 and r²SCAN, so part of their difference is one of structure. With the passivant: In HSE06 these atoms have left their sites in the clean stack, by up to 2.8 Å: in charge +4, O160 and O255; in charge +3 and +2, O160; in charge +1 and 0, Ga157 and O160. The energies and levels of such a charge include that rearrangement. ", "HISS": 2.01, "TASK": 1.14, "r²SCAN": 1.07}]}]}